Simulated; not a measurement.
{"formula": "TiO2", "space_group": "Pbcn", "property": "orbital make-up of the electronic states", "method": {"name": "r²SCAN, with Löwdin's projections of the states", "program": "our DFT code", "known_error": "In our tests on 61 crystals, our DFT code and VASP agreed within 0.05 eV on a centre and 1 point on a share nine times in ten, but another choice of orbitals often changes a share by 10 to 60% of itself, and typically moves a centre by 0.1 eV, or by 0.3 for an early metal's d and 0.7 for a metal's p."}, "notes": ["Our DFT code projects the states on free atoms' orbitals, made orthogonal by Löwdin's method, and our own script averages over energy, so counts and shares are approximate.", "A shell's centre is the mean energy of the middle 80% of its filled states, over all its element's atoms, and its marks are the means around their 10% and 90% points. Its count includes its share of the bonds, so a formally empty shell has one too.", "What a shell has below the lowest energy that is counted, as in the 2s bands of N, O and F, is left out, so its count can be short.", "Energies are from the valence-band top, and states are counted down to −12 eV. A shell may have gaps between its marks, so its centre is a mean and needn't be a level. Weight in a distant band can pull a mark far out, and the centre too.", "The shares of the highest filled and the lowest empty state are means over any states that are degenerate with them. Those within 0.3 eV can differ, since a flatter band nearby can outweigh that state.", "The rest of the states lies in shells that aren't named, such as most elements' outer s, or in no orbital, as between the atoms. Most metals' empty p shells aren't projected on, so their neighbours' counts and shares take in part of that weight.", "The remaining notes are on the crystal's structure and ground state.", "A crystal with this formula and space group has been made, but this one began from another, predicted structure, and needn't have the same arrangement of atoms.", "The gap in r²SCAN is typically 20 to 30% too narrow, by our tests."], "structure": {"cell": {"a": 4.543, "b": 5.512, "c": 14.862}, "sites": [["Ti", "4c", 0, 0.039, 0.25], ["Ti", "8d", -0.0001, 0.3581, 0.0839], ["O", "8d", 0.2073, 0.3687, 0.5299], ["O", "8d", 0.2147, 0.0887, 0.3626], ["O", "8d", 0.2258, 0.3355, 0.1955]], "relaxed_in": "r²SCAN", "starting_structure": "a calculated one from the Materials Project"}, "values": {"filled_shells": {"Ti 3d": {"electrons_per_atom": 1.9, "centre_eV": -3.47, "lower_mark_eV": -4.8, "upper_mark_eV": -1.4}, "O 2p": {"electrons_per_atom": 4.9, "centre_eV": -2.62, "lower_mark_eV": -4.6, "upper_mark_eV": -0.8}}, "shares_within_0.3_eV_of_the_valence_band_top_percent": {"O 2p": 96, "Ti 3d": 3, "the rest": 1}, "shares_within_0.3_eV_of_the_conduction_band_bottom_percent": {"Ti 3d": 93, "O 2p": 5, "the rest": 1}, "shares_of_the_highest_filled_state_percent": {"O 2p": 96, "Ti 3d": 3, "the rest": 1}, "shares_of_the_lowest_empty_state_percent": {"Ti 3d": 97, "O 2p": 2, "the rest": 1}}, "ground_state": {"method": "r²SCAN", "program": "our DFT code", "energy_above_hull_meV_per_atom": 16, "magnetic_order": "none"}, "notes_on_the_results": {"notes": ["The remaining notes are on the crystal's structure and ground state.", "The crystal lies 16 meV per atom above another structure of this formula, a measured one (COD 7206075) in space group I4_1/amd."]}, "run_times": {"this_property": ["Our DFT code, r²SCAN single point with density of states (36 atoms, 90 k-points, 480-point k-mesh for the density of states): 61 s on 16 vCPUs (AMD EPYC)."]}}